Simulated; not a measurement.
{"formula": "CsK2CoH6", "space_group": "R-3", "property": "relaxed structure and formation energy", "method": {"name": "r²SCAN", "program": "dft", "known_error": "On compounds other than oxides and halides in our tests, it missed measured formation enthalpies by 0.06 eV per atom and volumes by 1.6% on average. Its competing phases and elements may have used any of our builds. Put on one zero, their energies agreed within 0.13 meV per atom in nine of ten, but about one magnetic run in fifty ended in another state."}, "notes": ["A learned potential took the relaxation's first steps, and DFT finished it. No distortion of lower symmetry was looked for, except any that an order of spins or orbitals brings, so the crystal may be unstable against one.", "The hull is built from a list of measured and predicted phases of these elements, in the same method. Most of those were relaxed by a learned potential and then loosely by DFT, which in a few left the potential's cell as it was.", "In our tests the cohesive energies of 22 transition metals missed by 0.4 eV per atom on average, and a compound carries its elements' errors in proportion.", "The formation energy leaves out zero-point energy, which matters with so much hydrogen.", "Our list of phases has no other structure of this formula, so none was compared.", "The gap in r²SCAN is typically 20 to 30% too narrow, by our tests."], "structure": {"cell": {"a": 6.167, "c": 14.044}, "sites": [["Cs", "3a", 0, 0, 0], ["K", "6c", 0, 0, 0.2597], ["Co", "3b", 0, 0, 0.5], ["H", "18f", 0.021, 0.2152, 0.5637]], "relaxed_in": "r²SCAN", "before_relaxation": {"source": "a calculated one from the Alexandria database", "space_group": "R-3", "cell": {"a": 6.159, "c": 14.135}, "sites": [["Cs", "3a", 0, 0, 0], ["K", "6c", 0, 0, 0.2589], ["Co", "3b", 0, 0, 0.5], ["H", "18f", 0.0273, 0.2194, 0.5635]]}}, "values": {"formation_energy_eV_per_atom": -0.254, "energy_above_hull_meV_per_atom": 37, "cohesive_energy_eV_per_atom": 2.37, "band_gap_eV": 2.56, "gap_is_direct": true, "least_direct_gap_eV": 2.56, "density_g_per_cm3": 2.97, "volume_Å3_per_atom": 15.42, "magnetic_order": "none", "dimensions_of_bonding": 3, "is_polar": false, "nearest_neighbours_Å": {"Co–H": 1.55, "K–H": 2.66, "Cs–H": 2.86}, "neighbours": {"Cs": "6 H at 2.86 Å [CsH₆ octahedron, angles 83 to 97°]", "K": "6 H (3 at 2.66 and 3 at 2.79 Å)", "Co": "6 H at 1.55 Å [CoH₆ octahedron]", "H": "1 Co at 1.55 Å, 2 K at 2.66 and 2.79 Å and 1 Cs at 2.86 Å"}, "shortest_distances_of_other_pairs_Å": {"K–Co": 3.37, "Cs–K": 3.65}, "lowest_mixture_of_other_formulas": [{"formula": "K3CoH6", "space_group": "Pnma", "share_of_atoms": 0.667, "formation_energy_eV_per_atom": -0.303, "structure_is_by_analogy": true}, {"formula": "Cs3CoH6", "space_group": "Fm-3m", "share_of_atoms": 0.333, "formation_energy_eV_per_atom": -0.269, "structure_is_from": "Alexandria"}], "energy_above_that_mixture_meV_per_atom": 37}, "notes_on_the_results": {"notes": ["The formation energy is relative to bcc Cs, bcc K, ferromagnetic fcc Co (lower in r²SCAN than its usual form) and H₂ molecules.", "No moments survive from a start with parallel spins.", "The band gap is direct, at the zone-boundary point k = (0, 0.5, 1). The valence bands are as high at the zone-boundary point k = (0.5, 0, 0.5), to within 0.01 eV. Here k is in the reciprocal axes of the conventional cell."]}, "run_times": {"relaxation_and_ground_state": ["The learned potential PET-OMat, first guess at the structure, which DFT may not use (10 atoms): 8 s on 4 vCPUs (AMD EPYC).", "r²SCAN single point, 2 runs (10 atoms): 9 s (4×4×4 k-mesh, spin-polarised) and 15 s (7×7×7 k-mesh) on 4 vCPUs (Intel Xeon).", "r²SCAN relaxation (10 atoms, 4×4×4 k-mesh, 4 steps): 12 s on 4 vCPUs (Intel Xeon).", "r²SCAN single point with band energies, 3 runs (10 atoms, 4×4×4 k-mesh): from 8 s (bands at 30 k-points) to 13 s (bands at 82 k-points) on 4 vCPUs (Intel Xeon), summing to 31 s.", "Together these used 5.0 vCPU-minutes."]}}